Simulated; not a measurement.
{"formula": "PtAl2", "space_group": "Fm-3m", "property": "orbital make-up of the electronic states", "method": {"name": "r²SCAN, with Löwdin's projections of the states", "program": "our DFT code", "known_error": "In our tests on 61 crystals, our DFT code and VASP agreed within 0.05 eV on a centre and 1 point on a share nine times in ten, but another choice of orbitals often changes a share by 10 to 60% of itself, and typically moves a centre by 0.1 eV, or by 0.3 for an early metal's d and 0.7 for a metal's p."}, "notes": ["Our DFT code projects the states on free atoms' orbitals, made orthogonal by Löwdin's method, and our own script averages over energy, so counts and shares are approximate.", "A shell's centre is the mean energy of the middle 80% of its filled states, over all its element's atoms, and its marks are the means around their 10% and 90% points. Its count includes its share of the bonds, so a formally empty shell has one too.", "Energies are from the Fermi level, and states are counted down to −12 eV, or −17 for Al 3p. A shell may have gaps between its marks, so its centre is a mean and needn't be a level. Weight in a distant band can pull a mark far out, and the centre too.", "Densities of states are of both spins, and are converged to about 5%, except beside narrow peaks and in dips. Those at the Fermi level are averaged over about 0.1 eV, so beside a steep edge they take in its tail.", "The rest of the states lies in shells that aren't named, such as most elements' outer s, or in no orbital, as between the atoms. Most metals' empty p shells aren't projected on, so their neighbours' counts and shares take in part of that weight.", "These states are calculated without spin–orbit coupling, which would split Pt 5d."], "values": {"filled_shells": {"Pt 5d": {"electrons_per_atom": 9.1, "centre_eV": -4.4, "lower_mark_eV": -5.9, "upper_mark_eV": -2.8}, "Al 3p": {"electrons_per_atom": 2.0, "centre_eV": -3.86, "lower_mark_eV": -7.9, "upper_mark_eV": -0.5}}, "states_at_the_fermi_level_per_eV_per_atom": 0.38, "mean_states_per_eV_per_atom_in_ranges_from_the_fermi_level": {"−1.5 to 0 eV": 0.38, "−0.3 to 0 eV": 0.39, "0 to 0.3 eV": 0.37, "0 to 1.5 eV": 0.31}, "shares_at_the_fermi_level_percent": {"Al 3p": 67, "Pt 5d": 16, "the rest": 17}, "states_at_the_fermi_level_per_eV_per_atom_of_its_element": {"Pt 5d": 0.18, "Al 3p": 0.38}}, "structure": {"cell": {"a": 5.904}, "sites": [["Pt", "4a", 0, 0, 0], ["Al", "8c", 0.25, 0.25, 0.25]], "relaxed_in": "r²SCAN", "starting_structure": "a measured one from the Crystallography Open Database"}, "ground_state": {"method": "r²SCAN", "program": "our DFT code", "energy_above_hull_meV_per_atom": 0, "magnetic_order": "none"}, "notes_on_the_results": {"notes": ["Within 1.5 eV of the Fermi level the density of states, per eV and atom and averaged over about 0.1 eV, is highest (0.43) at −0.80 eV. It stays above half of that from −2.43 to +1.33 eV. Within 1.5 eV of the Fermi level it is lowest (0.18) at the upper end of that range."]}, "run_times": {"this_property": ["Our DFT code, r²SCAN single point with density of states (3 atoms, 10×10×10 k-mesh, 19×19×19 k-mesh for the density of states): 4 s on 4 vCPUs (AMD EPYC)."]}}